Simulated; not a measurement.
{"formula": "AgCrSe2", "space_group": "P6_3/mmc", "property": "effective masses", "method": {"name": "r²SCAN without spin–orbit coupling or phonons, as the bare bands' conductivity masses, averaged over each edge's carriers at 300 K", "program": "The DFT code and BoltzTraP2 26.3.1", "known_error": "We have no test on magnets, whose masses depend strongly on the functional."}, "notes": ["A carrier's mass is the harmonic mean over directions.", "The distance to the next band is the least at one k-point, among the states within 0.1 eV of the edge.", "Spin–orbit coupling splits a degenerate valence top, and can make the holes' density-of-states mass lighter.", "The moments are held in their order, which a real crystal may have lost at 300 K. Another order, even of nearly the same energy, can halve or double a heavy mass.", "Coordinates of k are in the reciprocal axes of the conventional cell.", "The remaining notes are on the crystal's structure and ground state.", "The crystal lies 11 meV per atom above another structure of this formula, a measured one (COD 9012117) in space group R3m.", "r²SCAN can choose the wrong magnetic order, or give one to a crystal that really has none."], "caution": "The crystal's structure or ground state is in some doubt; see the notes after the results.", "values": {"electron_mass_mₑ": 0.7, "electron_masses_by_direction_mₑ": {"in the ab plane": 0.54, "along c": 1.7}, "electron_density_of_states_mass_mₑ": 2.5, "effective_density_of_conduction_states_at_300_K_per_cm3": 1e+20, "conduction_bottom_at": "near k = (0.31, 0, 0)", "distance_to_the_next_conduction_band_of_its_spin_eV": 0.7, "hole_mass_mₑ": 0.95, "hole_masses_by_direction_mₑ": {"in the ab plane": 0.84, "along c": 1.3}, "hole_density_of_states_mass_mₑ": 1.3, "effective_density_of_valence_states_at_300_K_per_cm3": 3.9e+19, "valence_top_at": "Γ", "distance_to_the_next_valence_band_of_its_spin_eV": 0.0}, "structure": {"cell": {"a": 3.714, "c": 15.273}, "sites": [["Ag", "2c", "1/3", "2/3", 0.25], ["Cr", "2a", 0, 0, 0], ["Se", "4f", "1/3", "2/3", 0.0879]], "relaxed_in": "r²SCAN", "starting_structure": "a calculated one from the Alexandria database"}, "ground_state": {"method": "r²SCAN", "program": "dft", "energy_above_hull_meV_per_atom": 11, "magnetic_order": "antiferromagnetic"}, "notes_on_the_results": {"notes": ["Two bands of one spin meet at the valence top, to within 5 meV.", "The remaining notes are on the crystal's structure and ground state.", "Without a U, the gap in r²SCAN of a compound with moments on an open d shell can be several times too narrow."]}, "run_times": {"this_property": ["r²SCAN single point with band energies, 5 runs (8 atoms, 300 k-points, spin-polarised): from 6 s (bands at 42 k-points) to 26 s (bands at 320 k-points) on 16 vCPUs, summing to 89 s.", "r²SCAN single point with band energies, 2 runs (8 atoms, 300 k-points, spin-polarised): 24 s (bands at 14 k-points) and 25 s (bands at 1 k-point) on 4 vCPUs (Intel Xeon).", "BoltzTraP2, band interpolation and Boltzmann transport (8 atoms, 12 bands, 482 irreducible k-points): 50 s on 4 vCPUs (AMD EPYC).", "Together these used 30 vCPU-minutes."]}}